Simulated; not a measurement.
{"material": "BaZr₀.₂₅Ge₀.₇₅O₃/YSc₀.₂₅Lu₀.₇₅O₃ on KNbO₃(001)", "family": "junctions of perovskite oxides", "design": {"substrate": "KNbO3", "face": "001", "first": "BaZr0.25Ge0.75O3", "second": "YSc0.25Lu0.75O3"}, "junction": "BaZr₀.₂₅Ge₀.₇₅O₃/YSc₀.₂₅Lu₀.₇₅O₃ on KNbO₃(001)", "structure": "perovskite", "substrate": "KNbO₃", "face": "(001)", "method": {"program": "dft", "version": "0.2.0 for most permittivities and relaxations of superlattices", "settings": "PAW at 520 eV. Each layer is relaxed in r²SCAN as a strained bulk crystal. Its band edges are those of a dielectric-dependent hybrid, which is PBE0 with its share of exact exchange set once to the inverse of the layer's electronic permittivity in r²SCAN. r²SCAN adds the shifts from a finer k-mesh and from spin–orbit coupling. The potentials at the atoms of an r²SCAN superlattice line up the two layers, whose middles are held while the interfaces relax, and the barriers are the mean of its two interfaces'."}, "check_against_measurements": {"summary": "The barrier for holes was compared with five measured junctions (Schafranek et al., 2011; Treske et al., 2015; Baniecki et al., 2017; Kim et al., 2019; Hoffmann et al., 2026), which are too few for a verdict. Two of the five are photoemission values that their authors think 0.3 and 0.4 eV too small, and two more junctions were left out since laboratories disagree. Its mean error was 0.58 eV in a value, more than the measured values' mean size of 0.34 eV, and 0.43 eV in a change between two junctions, which beats predicting no change (0.73 eV) only through one of the five. Two barriers calculated as 1.1 eV were measured as 0.16 and 0.30 eV, and one calculated as −0.54 eV as 0.15 eV. HSE06, which hadn't been chosen beforehand, did better on the same five, with 0.37 eV in a value and 0.16 eV in a change. The barrier for electrons did worse than predicting no change, with a mean error of 1.2 eV on six junctions, whose values were derived from valence offsets and gaps, or from tunnelling fits that their authors call underestimates (Kim et al., 2017 and 2019; Cho et al., 2021). Alloys and the gaps are unchecked.", "properties": {"barrier for holes": {"bar": "missed, with too few cases, an error in a change of 0.43 eV, against a bar of 0.35 and 0.73 for predicting no change, and an error in a value of 0.58 eV, against a bar of 0.17", "least_change_taken_as_resolved": "0.75 eV"}}, "failed": {"barrier for electrons": "an error in a change of 0.83 eV, against a bar of 0.13 and 0.27 for predicting no change"}}, "warnings": "An alloy is one small ordered cell, the interfaces are undoped, and the atoms don't vibrate. Whether a layer could be grown, or would relax its strain, separate or take another structure, is untested. Each bulk layer keeps a centre of inversion, so a ferroelectric is calculated unpolarised. The superlattice's free planes can polarise. In five junctions with a titanate, barring their moves in the plane changed the r²SCAN line-up by up to 0.05 eV. Relaxed in the DFT code's r²SCAN, eleven alloys' lattice constants lay from 0.1% below to 0.8% above the interpolated ones, so an alloy's strains can be out by that much. Two B cations in equal amounts are in rock-salt order, whose gap may be far from a random alloy's. The layers share an AO plane at one interface and a BO₂ plane at the other, and the barriers are the mean of the two. Those planes leave no charge even where the cations' valences differ, so any electron gas is left out.", "definitions": "The barrier for electrons is the second layer's conduction edge less the first's, and that for holes is the first's valence edge less the second's. Of the four methods, the last is the result, and the only one that the check against measurements speaks of. The substrate only sets the lattice in the plane. Strain is positive under tension, against a lattice that in an alloy is interpolated linearly between calculated ones.", "barriers_from_the_first_layer_into_the_second_eV": {"r²SCAN": {"electrons": 3.494, "holes": -1.138}, "HSE06": {"electrons": 3.572, "holes": -0.923}, "dielectric-dependent hybrid": {"electrons": 3.658, "holes": -0.772}, "that hybrid with spin–orbit coupling": {"electrons": 3.654, "holes": -0.969}}, "calculated_alignment": "staggered (type II)", "layers": [{"material": "BaZr₀.₂₅Ge₀.₇₅O₃", "is_an_ordered_model_of_an_alloy": true, "strains_along_the_cell_vectors_in_the_plane_percent": [0.18, 0.18], "principal_strains_in_the_plane_percent": [0.18, 0.18], "strain_along_the_growth_percent": -0.18, "mean_bonds_A": {"Zr–O": 2.102, "Ge–O": 1.961}, "mean_B_O_B_angles_degrees": {"in the plane": 180.0, "across the plane": 180.0}, "electronic_permittivity_r2scan": 4.66, "share_of_exact_exchange": 0.215, "orbitals_of_the_edges_r2scan": {"valence": {"O 2p": 1.0}, "conduction": {"O 2s": 0.167, "O 2p": 0.265, "Zr 5s": 0.033, "Zr 4d": 0.008, "Ge 4s": 0.501, "Ba 5s": 0.005, "Ba 6s": 0.018}}, "gap_eV": {"r²SCAN": 2.33, "HSE06": 3.365, "dielectric-dependent hybrid": 3.75, "that hybrid with spin–orbit coupling": 3.749}, "structure_before_relaxing_A": {"symbols": ["O", "O", "O", "O", "O", "O", "O", "O", "O", "O", "O", "O", "Zr", "Ge", "Ge", "Ge", "Ba", "Ba", "Ba", "Ba"], "cell": [[5.652, 0.0, 0.0], [0.0, 5.652, 0.0], [0.0, 0.0, 7.971526]], "positions": [[1.2717, 1.5543, -0.199263], [4.0977, 1.2717, 0.199263], [1.5543, 4.3803, -0.199263], [4.3803, 4.0977, 0.199263], [0.282636, 0.0, 1.992881], [2.543364, 2.826, 1.992881], [1.2717, 1.5543, 4.185026], [4.0977, 1.2717, 3.7865], [1.5543, 4.3803, 4.185026], [4.3803, 4.0977, 3.7865], [-0.282636, 0.0, 5.978644], [3.108636, 2.826, 5.978644], [0.0, 0.0, 0.0], [2.826, 2.826, 0.0], [0.0, 0.0, 3.985763], [2.826, 2.826, 3.985763], [2.826, 0.0, 1.992881], [0.0, 2.826, 1.992881], [2.826, 0.0, 5.978644], [0.0, 2.826, 5.978644]]}, "structure_after_relaxing_A": {"symbols": ["O", "O", "O", "O", "O", "O", "O", "O", "O", "O", "O", "O", "Zr", "Ge", "Ge", "Ge", "Ba", "Ba", "Ba", "Ba"], "cell": [[5.652, 0.0, 0.0], [0.0, 5.652, 0.0], [0.000114, -5.6e-05, 7.965391]], "positions": [[1.487813, 1.487682, 7.965418], [4.164257, 1.487716, -2.3e-05], [1.487857, 4.164227, 7.965413], [4.164301, 4.164261, -2.7e-05], [1.6e-05, -0.0, 2.098818], [2.826094, 2.825929, 2.081441], [1.406261, 1.406147, 3.982673], [4.245896, 1.406092, 3.982736], [1.406218, 4.245852, 3.982654], [4.245854, 4.245797, 3.982718], [5.652098, -5.6e-05, 5.866573], [2.82602, 2.826015, 5.883949], [-0.0, 0.0, 0.0], [2.826, 2.826, 0.0], [5.7e-05, -2.8e-05, 3.982695], [2.826057, 2.825972, 3.982695], [2.82604, -5.4e-05, 2.066367], [2.2e-05, 2.825984, 2.066418], [2.826075, -2e-06, 5.899024], [9.3e-05, 2.82596, 5.898973]]}}, {"material": "YSc₀.₂₅Lu₀.₇₅O₃", "is_an_ordered_model_of_an_alloy": true, "strains_along_the_cell_vectors_in_the_plane_percent": [-1.0, -1.0], "principal_strains_in_the_plane_percent": [-1.0, -1.0], "strain_along_the_growth_percent": 1.93, "mean_bonds_A": {"Sc–O": 2.122, "Lu–O": 2.198}, "warning": "The spin–orbit shift of a valence edge with Lu 4f in it is r²SCAN's, and is too large. In LaLuO₃ the DFT code gives 0.21 eV in r²SCAN, and 0.04 eV in the hybrid itself.", "mean_B_O_B_angles_degrees": {"in the plane": 137.3, "across the plane": 132.9}, "electronic_permittivity_r2scan": 4.19, "share_of_exact_exchange": 0.239, "orbitals_of_the_edges_r2scan": {"valence": {"O 2p": 0.669, "Lu 5p": 0.008, "Lu 4f": 0.305, "Y 4d": 0.017}, "conduction": {"O 2p": 0.084, "Sc 3d": 0.522, "Lu 5d": 0.126, "Y 5s": 0.006, "Y 4d": 0.257}}, "gap_eV": {"r²SCAN": 4.686, "HSE06": 6.014, "dielectric-dependent hybrid": 6.637, "that hybrid with spin–orbit coupling": 6.435}, "structure_before_relaxing_A": {"symbols": ["O", "O", "O", "O", "O", "O", "O", "O", "O", "O", "O", "O", "Sc", "Lu", "Lu", "Lu", "Y", "Y", "Y", "Y"], "cell": [[5.652, 0.0, 0.0], [0.0, 5.652, 0.0], [0.0, 0.0, 8.122757]], "positions": [[1.2717, 1.5543, -0.203063], [4.0977, 1.2717, 0.203063], [1.5543, 4.3803, -0.203063], [4.3803, 4.0977, 0.203063], [0.282609, 0.0, 2.030689], [2.543391, 2.826, 2.030689], [1.2717, 1.5543, 4.264441], [4.0977, 1.2717, 3.858316], [1.5543, 4.3803, 4.264441], [4.3803, 4.0977, 3.858316], [-0.282609, 0.0, 6.092068], [3.108609, 2.826, 6.092068], [0.0, 0.0, 0.0], [2.826, 2.826, 0.0], [0.0, 0.0, 4.061379], [2.826, 2.826, 4.061379], [2.826, 0.0, 2.030689], [0.0, 2.826, 2.030689], [2.826, 0.0, 6.092068], [0.0, 2.826, 6.092068]]}, "structure_after_relaxing_A": {"symbols": ["O", "O", "O", "O", "O", "O", "O", "O", "O", "O", "O", "O", "Sc", "Lu", "Lu", "Lu", "Y", "Y", "Y", "Y"], "cell": [[5.652, 0.0, 0.0], [0.0, 5.652, 0.0], [0.052511, -0.061359, 8.229516]], "positions": [[1.097222, 1.652927, 7.668077], [3.970442, 1.06666, 0.585711], [1.734069, 4.523981, 7.643805], [4.607288, 3.937713, 0.561439], [0.819767, 0.371676, 2.014194], [2.03456, 3.20767, 2.055519], [1.121993, 1.699219, 4.81809], [3.939136, 1.059206, 3.426783], [1.765375, 4.531435, 4.802734], [4.582517, 3.891422, 3.411427], [4.884744, -0.433035, 6.215322], [3.669951, 2.382971, 6.173998], [0.0, -0.0, -0.0], [2.826, 2.826, 0.0], [0.026255, -0.03068, 4.114758], [2.852255, 2.79532, 4.114758], [2.966973, -0.313892, 2.012418], [-0.094071, 2.498353, 1.985363], [2.737538, 0.252533, 6.217099], [0.146582, 3.092288, 6.244154]]}}], "superlattice": {"thicknesses_A": {"BaZr₀.₂₅Ge₀.₇₅O₃": 21.9, "YSc₀.₂₅Lu₀.₇₅O₃": 26.7}, "atoms_held": [1, 3, 6, 8, 11, 14, 17, 20, 23, 26, 29, 31, 34, 36, 39, 42, 45, 48, 51, 53, 56, 59, 63, 66, 70, 73, 76, 79, 82, 85, 89, 92, 95, 98, 102, 105, 108, 111, 115, 118], "structure_before_relaxing_A": {"symbols": ["O", "O", "O", "O", "O", "O", "O", "O", "O", "O", "O", "O", "O", "O", "O", "O", "O", "O", "O", "O", "O", "O", "O", "O", "O", "O", "O", "O", "O", "O", "O", "O", "O", "Zr", "Zr", "Zr", "Ge", "Ge", "Ge", "Ge", "Ge", "Ge", "Ge", "Ge", "Ba", "Ba", "Ba", "Ba", "Ba", "Ba", "Ba", "Ba", "Ba", "Ba", "Ba", "O", "O", "O", "O", "O", "O", "O", "O", "O", "O", "O", "O", "O", "O", "O", "O", "O", "O", "O", "O", "O", "O", "O", "O", "O", "O", "O", "O", "O", "O", "O", "O", "O", "O", "O", "O", "O", "O", "O", "Sc", "Sc", "Sc", "Lu", "Lu", "Lu", "Lu", "Lu", "Lu", "Lu", "Lu", "Lu", "Lu", "Y", "Y", "Y", "Y", "Y", "Y", "Y", "Y", "Y", "Y", "Y", "Y", "Y"], "cell": [[5.652, 0.0, 0.0], [0.0, 5.652, 0.0], [0.170974, -0.199571, 48.650752]], "positions": [[1.487699, 1.487738, 2.7e-05], [1.487813, 1.487682, 7.965418], [1.487927, 1.487626, 15.930809], [4.164371, 1.48766, 7.965368], [4.164485, 1.487604, 15.930759], [1.487743, 4.164283, 2.2e-05], [1.487857, 4.164227, 7.965413], [1.487971, 4.164171, 15.930804], [4.164415, 4.164205, 7.965364], [4.164529, 4.164149, 15.930755], [5.652016, 0.0, 2.098818], [5.65213, -5.6e-05, 10.064209], [5.652244, -0.000112, 18.0296], [2.826094, 2.825929, 2.081441], [2.826208, 2.825873, 10.046832], [2.826322, 2.825817, 18.012223], [1.406261, 1.406147, 3.982673], [1.406375, 1.406091, 11.948064], [1.406489, 1.406035, 19.913455], [4.245896, 1.406092, 3.982736], [4.24601, 1.406036, 11.948127], [4.246124, 1.40598, 19.913518], [1.406218, 4.245852, 3.982654], [1.406332, 4.245796, 11.948045], [1.406446, 4.24574, 19.913436], [4.245854, 4.245797, 3.982718], [4.245968, 4.245741, 11.948109], [4.246082, 4.245685, 19.9135], [5.652098, -5.6e-05, 5.866573], [5.652212, -0.000112, 13.831964], [2.82602, 2.826015, 5.883949], [2.826134, 2.825959, 13.84934], [2.826248, 2.825903, 21.814731], [-0.0, 0.0, 0.0], [5.652114, -5.6e-05, 7.965391], [5.652228, -0.000112, 15.930782], [2.826114, 2.825944, 7.965391], [2.826228, 2.825888, 15.930782], [5.652057, -2.8e-05, 3.982695], [5.652171, -8.4e-05, 11.948086], [5.652285, -0.00014, 19.913477], [2.826057, 2.825972, 3.982695], [2.826171, 2.825916, 11.948086], [2.826285, 2.82586, 19.913477], [2.82604, -5.4e-05, 2.066367], [2.826154, -0.00011, 10.031758], [2.826268, -0.000166, 17.997149], [5.652022, 2.825984, 2.066418], [5.652136, 2.825928, 10.031809], [5.65225, 2.825872, 17.9972], [2.826075, -2e-06, 5.899024], [2.826189, -5.8e-05, 13.864415], [5.652093, 2.82596, 5.898973], [5.652207, 2.825904, 13.864364], [5.652321, 2.825848, 21.829755], [1.058152, 1.698792, 23.400765], [1.110663, 1.637433, 31.630281], [1.163174, 1.576074, 39.859797], [3.983883, 1.051166, 24.547915], [4.036394, 0.989807, 32.777431], [4.088905, 0.928448, 41.006947], [3.970442, 1.06666, 0.585711], [1.694999, 4.569846, 23.376493], [1.74751, 4.508487, 31.606009], [1.800021, 4.447128, 39.835525], [4.620729, 3.922219, 24.523643], [4.67324, 3.86086, 32.753159], [4.725751, 3.799501, 40.982675], [4.607288, 3.937713, 0.561439], [0.833208, 0.356182, 25.976398], [0.885719, 0.294823, 34.205914], [0.93823, 0.233464, 42.43543], [2.048001, 3.192176, 26.017723], [2.100512, 3.130817, 34.247239], [2.153023, 3.069458, 42.476755], [1.135434, 1.683725, 28.780294], [1.187945, 1.622366, 37.00981], [1.240456, 1.561007, 45.239326], [3.952577, 1.043712, 27.388987], [4.005088, 0.982353, 35.618503], [4.057599, 0.920994, 43.848019], [1.778816, 4.515941, 28.764938], [1.831327, 4.454582, 36.994454], [1.883838, 4.393223, 45.22397], [4.595958, 3.875928, 27.373631], [4.648469, 3.814569, 35.603147], [4.70098, 3.75321, 43.832663], [4.845674, 5.26483, 21.94801], [4.898185, 5.203471, 30.177526], [4.950696, 5.142112, 38.407042], [5.003207, 5.080753, 46.636558], [3.683392, 2.367477, 30.136202], [3.735903, 2.306118, 38.365718], [3.788414, 2.244759, 46.595234], [5.665441, -0.015494, 23.962204], [5.717952, -0.076853, 32.19172], [5.770463, -0.138212, 40.421236], [2.839441, 2.810506, 23.962204], [2.891952, 2.749147, 32.19172], [2.944463, 2.687788, 40.421236], [2.826, 2.826, -0.0], [5.691696, -0.046174, 28.076962], [5.744207, -0.107533, 36.306478], [5.796718, -0.168892, 44.535994], [2.865696, 2.779826, 28.076962], [2.918207, 2.718467, 36.306478], [2.970718, 2.657108, 44.535994], [2.980414, 5.322614, 25.974622], [3.032925, 5.261255, 34.204138], [3.085436, 5.199896, 42.433654], [5.57137, 2.482859, 25.947567], [5.623881, 2.4215, 34.177083], [5.676392, 2.360141, 42.406599], [2.698468, 0.298398, 21.949787], [2.750979, 0.237039, 30.179303], [2.80349, 0.17568, 38.408819], [2.856001, 0.114321, 46.638335], [0.160023, 3.076794, 30.206358], [0.212534, 3.015435, 38.435874], [0.265045, 2.954076, 46.66539]]}, "structure_after_relaxing_A": {"symbols": ["O", "O", "O", "O", "O", "O", "O", "O", "O", "O", "O", "O", "O", "O", "O", "O", "O", "O", "O", "O", "O", "O", "O", "O", "O", "O", "O", "O", "O", "O", "O", "O", "O", "Zr", "Zr", "Zr", "Ge", "Ge", "Ge", "Ge", "Ge", "Ge", "Ge", "Ge", "Ba", "Ba", "Ba", "Ba", "Ba", "Ba", "Ba", "Ba", "Ba", "Ba", "Ba", "O", "O", "O", "O", "O", "O", "O", "O", "O", "O", "O", "O", "O", "O", "O", "O", "O", "O", "O", "O", "O", "O", "O", "O", "O", "O", "O", "O", "O", "O", "O", "O", "O", "O", "O", "O", "O", "O", "O", "Sc", "Sc", "Sc", "Lu", "Lu", "Lu", "Lu", "Lu", "Lu", "Lu", "Lu", "Lu", "Lu", "Y", "Y", "Y", "Y", "Y", "Y", "Y", "Y", "Y", "Y", "Y", "Y", "Y"], "cell": [[5.652, 0.0, 0.0], [0.0, 5.652, 0.0], [0.170974, -0.199571, 48.650752]], "positions": [[1.08522, 1.65748, -0.573961], [1.487813, 1.487682, 7.965418], [1.465332, 1.488962, 15.92988], [4.164371, 1.48766, 7.965368], [4.146791, 1.48766, 15.953516], [1.635341, 4.560427, -0.601628], [1.487857, 4.164227, 7.965413], [1.469702, 4.158376, 15.910503], [4.164415, 4.164205, 7.965364], [4.146486, 4.153741, 15.940775], [5.703382, 0.008755, 2.102994], [5.65213, -5.6e-05, 10.064209], [5.650588, -0.063029, 18.041356], [2.773033, 2.825108, 2.186512], [2.826208, 2.825873, 10.046832], [2.729553, 2.836474, 18.033415], [1.418232, 1.373149, 4.061629], [1.406375, 1.406091, 11.948064], [1.355212, 1.22672, 20.033303], [4.239968, 1.394892, 4.014932], [4.24601, 1.406036, 11.948127], [4.186785, 1.393971, 19.753034], [1.379415, 4.218598, 4.058565], [1.406332, 4.245796, 11.948045], [1.511644, 4.231972, 20.103829], [4.254233, 4.249467, 4.011194], [4.245968, 4.245741, 11.948109], [4.140897, 4.297734, 19.923723], [5.639672, -0.005348, 5.89472], [5.652212, -0.000112, 13.831964], [2.835188, 2.820297, 5.919614], [2.826134, 2.825959, 13.84934], [2.935107, 2.491086, 21.69493], [-0.131994, 0.024843, -0.129915], [5.652114, -5.6e-05, 7.965391], [5.632868, -0.007254, 15.941226], [2.826114, 2.825944, 7.965391], [2.806985, 2.823778, 15.898511], [5.648441, -0.030041, 3.996865], [5.652171, -8.4e-05, 11.948086], [5.556147, 0.079073, 19.966901], [2.803051, 2.79012, 4.036731], [2.826171, 2.825916, 11.948086], [2.865341, 2.8928, 19.908222], [2.801839, -0.037692, 2.172515], [2.826154, -0.00011, 10.031758], [2.773545, 0.000956, 17.967173], [5.654305, 2.788359, 2.16931], [5.652136, 2.825928, 10.031809], [5.651002, 2.833196, 18.022198], [2.826133, -0.015734, 5.930103], [2.826189, -5.8e-05, 13.864415], [5.642375, 2.815066, 5.92921], [5.652207, 2.825904, 13.864364], [5.656473, 2.912175, 21.894015], [1.007669, 1.839277, 23.816943], [1.110663, 1.637433, 31.630281], [1.156818, 1.588409, 39.857901], [4.10603, 1.149638, 24.41039], [4.036394, 0.989807, 32.777431], [4.096818, 0.942965, 40.972783], [3.762554, 0.925223, 0.051672], [1.983173, 4.791411, 23.309174], [1.74751, 4.508487, 31.606009], [1.798863, 4.453394, 39.826148], [4.649677, 4.027607, 24.447868], [4.67324, 3.86086, 32.753159], [4.712477, 3.81948, 40.962795], [4.763347, 3.806039, 0.0578], [0.915712, 0.31211, 25.996456], [0.885719, 0.294823, 34.205914], [0.969815, 0.252468, 42.389693], [2.114235, 3.265566, 25.986942], [2.100512, 3.130817, 34.247239], [2.136676, 3.091872, 42.440592], [1.217399, 1.669892, 28.784299], [1.187945, 1.622366, 37.00981], [1.285595, 1.52594, 45.233273], [4.057142, 1.125648, 27.27883], [4.005088, 0.982353, 35.618503], [4.095061, 0.942149, 43.784979], [1.769913, 4.483971, 28.809383], [1.831327, 4.454582, 36.994454], [1.877309, 4.373193, 45.214186], [4.607626, 3.947078, 27.294456], [4.648469, 3.814569, 35.603147], [4.707114, 3.764095, 43.788722], [5.224354, 5.690673, 21.774231], [4.904182, 5.20908, 30.167324], [4.950696, 5.142112, 38.407042], [5.062518, 5.153078, 46.520872], [3.716046, 2.372662, 30.124146], [3.735903, 2.306118, 38.365718], [3.76722, 2.306967, 46.493357], [5.884524, 0.004434, 24.028239], [5.717952, -0.076853, 32.19172], [5.772491, -0.131395, 40.38778], [2.824452, 2.836865, 23.975416], [2.891952, 2.749147, 32.19172], [2.939977, 2.694926, 40.398541], [2.892599, 2.881732, -0.089604], [5.738273, -0.028656, 28.056197], [5.744207, -0.107533, 36.306478], [5.844241, -0.16781, 44.442542], [2.91902, 2.815001, 28.044466], [2.918207, 2.718467, 36.306478], [2.96393, 2.665373, 44.472507], [3.128993, 5.369308, 25.861139], [3.032925, 5.261255, 34.204138], [3.112378, 5.205424, 42.389141], [5.627045, 2.498681, 25.858009], [5.623881, 2.4215, 34.177083], [5.668518, 2.36404, 42.355683], [2.869302, 0.128828, 21.601232], [2.754019, 0.245584, 30.178604], [2.80349, 0.17568, 38.408819], [2.859634, 0.163423, 46.61108], [0.201589, 3.086853, 30.183568], [0.212534, 3.015435, 38.435874], [0.258665, 2.960662, 46.609498]]}}, "run_times": ["r²SCAN relaxation of a strained layer in the DFT code, 4 runs (20 atoms): 53 to 146 s each on 16 vCPUs (AMD EPYC, Intel Xeon).", "r²SCAN bands and permittivity of a strained layer in the DFT code (20 atoms): 757 s on 16 vCPUs (Intel Xeon).", "r²SCAN, HSE06, dielectric-dependent hybrid and spin–orbit levels of a strained layer in the DFT code, 2 runs (20 atoms): 377 to 436 s each on 16 vCPUs (Intel Xeon).", "r²SCAN bands and permittivity of a strained layer in the DFT code (20 atoms): 192 s on 16 vCPUs (Intel Xeon).", "r²SCAN relaxation of the superlattice (120 atoms): 749 s on 16 vCPUs (Intel Xeon)."]}